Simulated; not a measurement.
{"formula": "CaPt2GaSn", "space_group": "P4/nmm", "property": "relaxed structure and formation energy", "method": {"name": "r²SCAN", "program": "our DFT code", "known_error": "On alloys and other crystals with few anions or none in our tests, it missed measured formation enthalpies by 0.05 eV per atom and volumes by 1.5% on average. Its competing phases and elements may have used any of our builds. Put on one zero, their energies agreed within 0.13 meV per atom in nine of ten, but about one magnetic run in fifty ended in another state."}, "notes": ["A learned potential took the relaxation's first steps, and DFT finished it. No distortion of lower symmetry was looked for, except any that an order of spins or orbitals brings, so the crystal may be unstable against one.", "The values with spin–orbit coupling rest on a further run, with no atom moved. All the others leave it out. In our tests on six compounds, our DFT code and VASP differed by 0.01 eV per atom on average in the coupling's effect on the formation energy.", "The hull is built from a list of measured and predicted phases of these elements, in the same method. Most of those were relaxed by a learned potential and then loosely by DFT, which in a few left the potential's cell as it was.", "In our tests the cohesive energies of 22 transition metals missed by 0.4 eV per atom on average, and a compound carries its elements' errors in proportion.", "The states at the Fermi level are averaged over about 0.1 eV.", "A label such as Pt1 counts that element's sites, in the structure's order.", "The formation energy is relative to fcc Ca, fcc Pt, α-Ga and grey Sn.", "Our list of phases has no other structure of this formula, so none was compared.", "r²SCAN puts grey tin, the reference for Sn, about 0.1 eV per atom too far below white tin, the metal (against the real difference in Mehl et al., arXiv:2010.07168). So a metal's formation energy can be about 0.1 eV too high for each Sn atom, as our fit to measured intermetallics also finds, with a wide scatter. That changes its energy above the hull only where elemental Sn is a competing phase."], "caution": "Some of these results are doubtful; see the notes after them.", "values": {"formation_energy_eV_per_atom": -0.843, "energy_above_hull_meV_per_atom": 56, "cohesive_energy_eV_per_atom": 4.75, "band_gap_eV": 0.0, "states_at_fermi_level_per_eV_per_atom": 0.56, "unenhanced_sommerfeld_coefficient_mJ_per_K2_per_mol_of_atoms": 1.32, "density_g_per_cm3": 10.04, "volume_Å3_per_atom": 20.47, "magnetic_order": "none", "formation_energy_with_spin_orbit_eV_per_atom": -0.819, "band_gap_with_spin_orbit_eV": 0.0, "states_at_fermi_level_with_spin_orbit_per_eV_per_atom": 0.57, "dimensions_of_bonding": 3, "is_polar": false, "nearest_neighbours_Å": {"Pt–Ga": 2.54, "Pt–Sn": 2.62, "Ca–Pt": 3.29}, "neighbours": {"Ca": "8 Pt (4 at 3.29 and 4 at 3.64 Å), 4 Sn at 3.35 Å and 4 Ga at 3.35 Å", "Pt1": "4 Sn at 2.65 Å, 4 Pt at 3.05 Å and 4 Ca at 3.64 Å", "Pt2": "4 Ga at 2.54 Å, 1 Sn at 2.62 Å and 4 Ca at 3.29 Å", "Ga": "4 Pt at 2.54 Å, 4 Ga at 3.05 Å and 4 Ca at 3.35 Å [distorted cuboctahedron]", "Sn": "5 Pt (1 at 2.62 and 4 at 2.65 Å) and 4 Ca at 3.35 Å"}, "lowest_mixture_of_other_formulas": [{"formula": "CaPt2Ga2", "space_group": "P4/nmm", "share_of_atoms": 0.5, "formation_energy_eV_per_atom": -0.955, "structure_is_from": "OQMD"}, {"formula": "CaPtSn", "space_group": "Pnma", "share_of_atoms": 0.3, "formation_energy_eV_per_atom": -1.0, "structure_is_from": "the Materials Project"}, {"formula": "PtSn", "space_group": "P6_3/mmc", "share_of_atoms": 0.2, "formation_energy_eV_per_atom": -0.607, "structure_is_from": "the Materials Project"}], "energy_above_that_mixture_meV_per_atom": 56}, "structure": {"origin_choice": 2, "cell": {"a": 4.313, "c": 11.004}, "sites": [["Ca", "2c", 0.25, 0.25, 0.2668], ["Pt", "2a", 0.75, 0.25, 0], ["Pt", "2c", 0.25, 0.25, 0.6213], ["Ga", "2b", 0.75, 0.25, 0.5], ["Sn", "2c", 0.25, 0.25, 0.8593]], "relaxed_in": "r²SCAN", "before_relaxation": {"source": "a calculated one from the Open Quantum Materials Database", "space_group": "P4/nmm", "origin_choice": 2, "cell": {"a": 4.385, "c": 10.956}, "sites": [["Ca", "2c", 0.25, 0.25, 0.262], ["Pt", "2a", 0.75, 0.25, 0], ["Pt", "2c", 0.25, 0.25, 0.6202], ["Ga", "2b", 0.75, 0.25, 0.5], ["Sn", "2c", 0.25, 0.25, 0.8601]]}}, "notes_on_the_results": {"notes": ["In a separate calculation of its elastic constants at 0 K, a strain lowered the structure's energy, so it came out mechanically unstable. These values are for it undistorted.", "No lower state came from starting with parallel or opposed spins."]}, "run_times": {"relaxation_and_ground_state": ["The learned potential PET-MAD, first guess at the structure, which DFT may not use (10 atoms): 9 s on 4 vCPUs (Intel Xeon).", "Our DFT code, r²SCAN single point, 9 runs (10 atoms): from 10 s (192 k-points, light settings) to 31 s (192 k-points, spin-polarised, light settings) on 4 vCPUs (AMD EPYC), summing to 2.8 min.", "Our DFT code, r²SCAN single point, 3 runs (20 atoms, spin-polarised, light settings): from 13 s (98 k-points) to 27 s (96 k-points) on 16 vCPUs (AMD EPYC), summing to 58 s.", "Our DFT code, r²SCAN relaxation, 3 runs (10 atoms): from 14 s (196 k-points, 8 steps) to 18 s (432 k-points, 7 steps) on 16 vCPUs (AMD EPYC), summing to 47 s.", "Our DFT code, r²SCAN single point with band energies (10 atoms, 256 k-points, bands at 121 k-points): 15 s on 16 vCPUs (AMD EPYC).", "Our DFT code, r²SCAN single point with density of states (10 atoms, 147 k-points, 1,176-point k-mesh for the density of states): 11 s on 16 vCPUs (AMD EPYC).", "Our DFT code, r²SCAN+SOC single point with density of states (10 atoms, 147 k-points, 1,176-point k-mesh for the density of states): 36 s on 16 vCPUs (AMD EPYC).", "Together these used 56 vCPU-minutes."]}}